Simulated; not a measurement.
{"formula": "AgCd2GaS4", "space_group": "I-42m", "property": "phonon spectrum", "method": {"name": "harmonic phonons by finite displacements in r²SCAN", "program": "The DFT code for the forces and phonopy 4.13 for the interpolation, with our own scripts for the force constants and sums", "known_error": "In our tests of r²SCAN on insulators without moments, the highest optical frequency at Γ, without any longitudinal shift, was typically 1.3% from the measured one (91 crystals) and the entropy at 298 K 1.2% (62), with nine in ten within about 6 and 4%, but one soft polar mode was 30% too low."}, "notes": ["The force constants are from frozen waves at 4 distinct wavevectors, on a superlattice that is at least 11 Å across.", "The LO–TO splitting is from Born charges and ε∞ found by perturbation theory with r²SCAN.", "The optical frequencies at Γ are without the shift of the longitudinal modes.", "The sums over the modes are given whether or not the crystal survives to each temperature, and leave out anharmonicity and thermal expansion.", "An instability between the calculated wavevectors could be missed, as could a weak one to a uniform strain.", "The Debye temperature is that of a Debye spectrum with the same mean frequency, and can lie far from the usual one, which rests on the sound waves.", "The dispersion's lines are in the reciprocal axes of the conventional cell, and run from Γ up to the wave that doubles the primitive cell. A point with * is interpolated, which is least sure for the lowest branches, and can make a real mode imaginary. At ζ = 0 the longitudinal modes have their shift for that direction.", "Wavevectors q are in the reciprocal axes of the conventional cell.", "The remaining notes are on the crystal's structure and ground state.", "r²SCAN puts Cu's and Ag's filled d levels too high, so such a compound's gap is typically 0.6 to 1.1 eV too narrow, and can close."], "values": {"has_imaginary_modes": false, "highest_frequency_cm-1": 362, "optical_frequencies_at_gamma_cm-1": [42, 42, 56, 62, 88, 88, 137, 137, 169, 210, 240, 240, 249, 263, 263, 274, 304, 332, 338, 338, 338], "highest_longitudinal_frequency_at_gamma_cm-1": 362, "frequencies_at_zone_boundary_cm-1": {"q = (1/2, 1/2, 0)": [37, 40, 40, 41, 51, 52, 73, 78, 114, 133, 148, 164, 224, 224, 225, 250, 252, 271, 291, 305, 337, 340, 341, 344], "q = (1/2, 0, 1/2)": [39, 40, 51, 55, 58, 69, 76, 80, 105, 131, 134, 156, 212, 238, 239, 240, 268, 277, 295, 296, 332, 338, 349, 351], "q = (0, 0, 1)": [40, 40, 48, 48, 48, 49, 72, 72, 105, 133, 150, 150, 226, 235, 235, 260, 272, 272, 276, 298, 336, 336, 342, 358]}, "dispersion_cm-1": {"(ζ, 0, 0)": {"ζ = 0": [0, 0, 0, 42, 42, 56, 62, 88, 88, 137, 142, 169, 210, 240, 242, 249, 263, 274, 294, 304, 332, 338, 338, 359], "ζ = 1/4*": [27, 32, 44, 45, 54, 62, 63, 85, 86, 134, 139, 166, 213, 237, 241, 246, 266, 272, 297, 301, 331, 337, 342, 356], "ζ = 1/2*": [38, 48, 48, 49, 62, 71, 75, 77, 100, 133, 135, 156, 212, 238, 239, 241, 268, 275, 292, 301, 331, 338, 349, 350], "ζ = 3/4*": [41, 45, 48, 52, 55, 58, 71, 77, 107, 138, 144, 146, 216, 236, 243, 249, 268, 278, 281, 300, 334, 340, 342, 355], "ζ = 1": [40, 40, 48, 48, 48, 49, 72, 72, 105, 133, 150, 150, 226, 235, 235, 260, 272, 272, 276, 298, 336, 336, 342, 358]}, "(ζ, ζ, 0)": {"ζ = 0": [0, 0, 0, 42, 42, 56, 62, 88, 88, 137, 142, 169, 210, 240, 242, 249, 263, 274, 294, 304, 332, 338, 338, 359], "ζ = 1/8*": [20, 25, 41, 42, 45, 60, 61, 85, 88, 137, 138, 167, 212, 238, 242, 247, 263, 273, 297, 303, 332, 338, 339, 358], "ζ = 1/4*": [34, 41, 41, 46, 59, 69, 73, 74, 89, 130, 141, 166, 216, 232, 240, 245, 262, 270, 299, 301, 331, 339, 340, 355], "ζ = 3/8*": [38, 41, 42, 46, 55, 59, 73, 78, 106, 130, 146, 165, 220, 226, 232, 249, 256, 270, 293, 304, 333, 341, 341, 349], "ζ = 1/2": [37, 40, 40, 41, 51, 52, 73, 78, 114, 133, 148, 164, 224, 224, 225, 250, 252, 271, 291, 305, 337, 340, 341, 344]}, "(0, 0, ζ)": {"ζ = 0": [0, 0, 0, 42, 42, 56, 62, 88, 88, 137, 137, 170, 240, 240, 242, 249, 263, 263, 274, 304, 338, 338, 338, 362], "ζ = 1/4*": [14, 14, 31, 43, 43, 57, 61, 85, 85, 139, 139, 166, 238, 239, 239, 253, 264, 264, 274, 304, 338, 338, 338, 362], "ζ = 1/2*": [27, 27, 44, 44, 47, 56, 69, 80, 80, 144, 144, 156, 232, 238, 238, 257, 267, 267, 274, 302, 337, 337, 340, 360], "ζ = 3/4*": [37, 37, 46, 46, 49, 51, 74, 74, 92, 143, 148, 148, 228, 236, 236, 260, 271, 271, 275, 299, 336, 336, 341, 359], "ζ = 1": [40, 40, 48, 48, 48, 49, 72, 72, 105, 133, 150, 150, 226, 235, 235, 260, 272, 272, 276, 298, 336, 336, 342, 358]}}, "density_of_states": {"bin_width_cm-1": 20, "percent_of_modes": [0, 5, 16, 11, 2, 3, 5, 5, 2, 0, 4, 7, 7, 8, 5, 3, 9, 8, 0]}, "mean_frequency_cm-1": 183, "mean_frequency_by_element_cm-1": {"Ag": 67, "Cd": 98, "Ga": 181, "S": 256}, "debye_temperature_of_the_mean_frequency_K": 352, "widest_gap_cm-1": 40, "branch_groups": [{"branches": 9, "range_cm-1": [0, 114], "kinetic_energy_percent": {"Cd": 51, "Ag": 29, "S": 12}}, {"branches": 3, "range_cm-1": [129, 170], "kinetic_energy_percent": {"Ga": 44, "Cd": 23, "S": 22, "Ag": 11}}, {"branches": 8, "range_cm-1": [210, 305], "kinetic_energy_percent": {"S": 87}}, {"branches": 4, "range_cm-1": [331, 362], "kinetic_energy_percent": {"S": 81, "Ga": 18}}], "zero_point_energy_meV_per_atom": 34.1, "vibrational_free_energy_meV_per_atom": {"50 K": 33, "100 K": 28, "200 K": 6, "298 K": -26, "600 K": -166, "1000 K": -410}, "vibrational_entropy_J_per_K_mol_atoms": {"50 K": 6.3, "100 K": 14.2, "200 K": 26.7, "298 K": 35.5, "600 K": 52.1, "1000 K": 64.7}, "isochoric_heat_capacity_J_per_K_mol_atoms": {"50 K": 8.5, "100 K": 14.7, "200 K": 20.9, "298 K": 22.9, "600 K": 24.4, "1000 K": 24.7}, "isochoric_specific_heat_at_298_K_J_per_g_K": 0.345, "mean_on_site_force_constant_N_per_m": {"Ag": 42, "Cd": 95, "Ga": 178, "S": 137}, "rms_displacement_along_one_axis_at_298_K_Å": {"Ag": 0.17, "Cd": 0.131, "Ga": 0.105, "S": 0.114}, "rms_displacement_along_one_axis_at_0_K_Å": {"Ag": 0.055, "Cd": 0.047, "Ga": 0.044, "S": 0.053}, "rms_displacement_by_axis_at_298_K_Å": {"Ag": {"c": 0.184, "perpendicular to c": 0.163}, "Cd": {"c": 0.133, "perpendicular to c": 0.13}, "Ga": {"c": 0.102, "perpendicular to c": 0.106}, "S": {"c": 0.118, "perpendicular to c": 0.112}}}, "structure": {"cell": {"a": 5.829, "c": 11.036}, "sites": [["Ag", "2a", 0, 0, 0], ["Cd", "4d", 0, 0.5, 0.25], ["Ga", "2b", 0, 0, 0.5], ["S", "8i", 0.2292, 0.2292, 0.3834]], "relaxed_in": "r²SCAN", "starting_structure": "a calculated one from the Alexandria database"}, "ground_state": {"method": "r²SCAN", "program": "dft", "energy_above_hull_meV_per_atom": 1, "magnetic_order": "none"}, "notes_on_the_results": {"notes": ["The zone's boundary is listed only where a wave doubles the cell. The softest mode there has 43% of its kinetic energy on Ag, 40% on Cd and 16% on S. Ag moves furthest."]}, "run_times": {"this_property": ["r²SCAN single point, 11 runs (8 atoms, 128 k-points): 18 to 28 s each on 4 vCPUs (AMD EPYC), summing to 3.8 min.", "r²SCAN single point, 24 runs (16 atoms, 64 k-points): 13 to 24 s each on 16 vCPUs, summing to 6.5 min.", "r²SCAN DFPT permittivity and Born charges with their ground state (8 atoms, 147 k-points, further k-points of its own for the field's response): 33 s on 16 vCPUs (AMD EPYC).", "phonopy, phonon spectrum and thermal properties from given force constants (8 atoms): 2 s on 4 vCPUs (AMD EPYC).", "phonopy, phonon density of states from given force constants (8 atoms): 2 s on 4 vCPUs (AMD EPYC).", "phonopy, phonon dispersion from given force constants (8 atoms): 1 s on 4 vCPUs (AMD EPYC).", "Together these used 2.1 vCPU-hours."]}}